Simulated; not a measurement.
{"formula": "AgMgAlF6", "space_group": "P-31c", "property": "Seebeck coefficient against doping and temperature", "of": {"carriers": "holes"}, "method": {"name": "Boltzmann equation at a constant relaxation time, on r²SCAN's bands with spin–orbit coupling", "program": "The DFT code and BoltzTraP2 26.3.1", "known_error": "In our only tests with gaps over 1 eV in r²SCAN, on three oxides and TiCoSb, whose gaps reach 2.2 eV, it fell short of all 14 measured coefficients, typically by a third. Our checks add no k-points between the lines that a note describes, so a value can occasionally be off by several times what they show, above all where many bands cross near an edge, as in a supercell."}, "notes": ["Each mass is that of one parabolic band with as many holes and the same conductivity or Seebeck coefficient.", "The values without an axis are for grains of all orientations side by side.", "While one sign of carrier conducts, the coefficient depends on how the relaxation time changes with energy, and not on its length. The second set of values has scattering in proportion to the density of states, which in doped crystals missed measurements by more, nearly always falling short, and sometimes had the wrong sign.", "Doping only moves the Fermi level in the static crystal's bands, which is crude at 10²¹ per cm³. Phonon drag and polarons are left out, and whether the crystal can be so doped or so heated isn't calculated.", "The remaining notes are on the crystal's structure and ground state.", "r²SCAN puts Cu's and Ag's filled d levels too high, so such a compound's gap is typically 1 to 2 eV too narrow, and can close."], "caution": "Some of these results are doubtful; see the notes after them.", "values": {"net_doping_per_cm3": [1e+18, 1e+19, 1e+20, 1e+21], "seebeck_coefficient_microvolt_per_K": {"300 K": [831, 632, 434, 234], "600 K": [867, 668, 470, 270], "900 K": [881, 683, 484, 284]}, "seebeck_coefficient_with_scattering_by_density_of_states_microvolt_per_K": {"300 K": [806, 608, 410, 214], "600 K": [857, 659, 460, 261], "900 K": [876, 678, 479, 279]}, "seebeck_coefficient_by_axis_microvolt_per_K": {"a": {"300 K": [827, 629, 430, 230], "600 K": [864, 665, 466, 266], "900 K": [879, 680, 482, 282]}, "c": {"300 K": [null, null, null, null], "600 K": [null, null, null, null], "900 K": [null, null, null, null]}}, "conductivity_over_relaxation_time_1e18_per_ohm_m_s": {"300 K": [0.0036, 0.036, 0.36, 3.4], "600 K": [null, null, null, null], "900 K": [null, null, null, null]}, "conductivity_over_relaxation_time_by_axis_1e18_per_ohm_m_s": {"a": {"300 K": [0.0028, 0.028, 0.27, 2.6], "600 K": [0.0016, 0.016, 0.16, 1.5], "900 K": [0.0011, 0.011, 0.11, 1.0]}, "c": {"300 K": [null, null, null, null], "600 K": [null, null, null, null], "900 K": [null, null, null, null]}}, "fermi_level_below_the_valence_band_top_eV": {"300 K": [-0.2, -0.14, -0.08, -0.02], "600 K": [-0.45, -0.33, -0.21, -0.09], "900 K": [-0.71, -0.53, -0.35, -0.17]}, "conductivity_mass_in_electron_masses": {"300 K": [7.8, 7.8, 7.9, 8.3], "600 K": [null, null, null, null], "900 K": [null, null, null, null]}, "seebeck_mass_in_electron_masses": {"300 K": [14, 14, 14, 13], "600 K": [9.0, 9.0, 9.0, 8.6], "900 K": [6.7, 6.7, 6.7, 6.4]}, "highest_power_factor_over_relaxation_time_1e10_W_per_m_K2_s": {"300 K": 19, "600 K": null, "900 K": null}, "doping_at_that_power_factor_per_cm3": {"300 K": 1e+21, "600 K": null, "900 K": null}, "seebeck_coefficient_at_that_power_factor_microvolt_per_K": {"300 K": 234, "600 K": null, "900 K": null}, "gap_of_these_bands_eV": 3.45}, "structure": {"cell": {"a": 5.102, "c": 10.316}, "sites": [["Ag", "2b", 0, 0, 0], ["Mg", "2c", "1/3", "2/3", 0.25], ["Al", "2d", "2/3", "1/3", 0.25], ["F", "12i", 0.0253, 0.3874, 0.6517]], "relaxed_in": "r²SCAN", "starting_structure": "a calculated one from the Alexandria database"}, "ground_state": {"method": "r²SCAN", "program": "dft", "energy_above_hull_meV_per_atom": 39, "magnetic_order": "none"}, "notes_on_the_results": {"notes": ["The holes are so heavy that they may hop rather than move in bands, which the calculation assumes.", "The bands have a gap of 3.45 eV, against a gap of 3.54 eV without spin–orbit coupling.", "Within 0.3 eV of their top, the valence bands have maxima at Γ (one valley), at a point near k = (0.33, 0.33, 0.36) (2 valleys, 0.02 eV lower), at Γ (one valley, 0.03 eV lower), at a point near k = (0.17, 0.15, 0.25) (6 valleys, 0.11 eV lower) and further off at other points. Here k is in the reciprocal axes of the conventional cell. Valleys with a barrier of under 15 meV between them count as one. Where two bands cross, the interpolation can make the crossing look like a valley.", "The sums count the calculated bands' states within 1.2 eV of the band edges, with BoltzTraP2's limit on the Fermi function's argument (fd._FD_XMAX) set to 60. For the second set, our script finds the mean squared velocity at each energy in bins of 0.005 meV, on up to eight randomly shifted k-meshes.", "BoltzTraP2 interpolated the bands from 175 k-points that symmetry leaves distinct, and misses further points near the edges by about 1 meV. The crystal's lattice planes lie up to 10.3 Å apart, so each k-point near a band edge was put on a line of 16 across the zone, at right angles to those planes. As a check, the sums were repeated with lines of half as many, and with a Fourier series that is smoother from one line to the next, each time with other random shifts. That changes the given tables of Seebeck coefficients and conductivities by 4% or less, with a coefficient's size taken as at least 86 μV/K and at most 500. Any that it changes by over 5%, or doesn't give, is null, as is an axis's coefficient wherever its conductivity is. So is any mass or power factor that rests on one, or itself changes by over 10%, or whose best doping isn't settled.", "The highest power factor is sought among the dopings of 10¹⁷ to 10²¹ per cm³ that give the coefficient the carriers' own sign, and leave the Fermi level within 0.5 eV of the gap. At 300 K it is still rising at one of those limits."]}, "run_times": {"this_property": ["r²SCAN+SOC single point with band energies, 2 runs (18 atoms, 48 k-points): 12 s (bands at 48 k-points) and 17 s (bands at 35 k-points) on 16 vCPUs (AMD EPYC).", "r²SCAN+SOC single point with band energies (18 atoms, 48 k-points, bands at 130 k-points): 84 s on 16 vCPUs (Intel Xeon).", "BoltzTraP2, band interpolation and Boltzmann transport, 3 runs (18 atoms, 12 bands): from 19 s (175 irreducible k-points) to 22 s (91 irreducible k-points) on 4 vCPUs (AMD EPYC), summing to 62 s.", "BoltzTraP2, band interpolation and search for valleys (18 atoms, 12 bands, 51 irreducible k-points): 3 s on 4 vCPUs (AMD EPYC).", "Together these used 34 vCPU-minutes."]}}